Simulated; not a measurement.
{"formula": "AgCd2AlO4", "space_group": "I-42m", "property": "point defect", "of": {"defect": "Ag vacancy"}, "method": {"name": "HSE06 supercell at one k-point, with the atoms held where r²SCAN left them after a search in PBEsol, and corrected for its size", "program": "VASP 6.6.1, with our DFT code for the band gap and the permittivities, and pydefect 0.10.1 for the correction", "known_error": "This sort of defect wasn't checked systematically, but donors' levels deeper than 0.1 eV were 0.3 eV from measured ones on average, and anion vacancies' 0.5 eV; it binds localised holes less deeply than our study in r²SCAN, by up to 2 eV in the widest gaps."}, "notes": ["Charges from +1 to −1 were calculated, in a supercell of 64 atoms whose images lie 10.2 Å apart. There, at one mean-value k-point, away from Γ, VASP relaxed eight defect structures with PBEsol, and then, with r²SCAN, the best at each charge that the defect held. A relaxation stops, often at its first step in the second functional, once it is predicted to gain under 4 meV more in the first or 8 meV in the second, and that gain is counted. One that runs out of steps may have up to 50 meV left. The size correction (after Kumagai and Oba) uses a static permittivity of 9.7 to 19.1 by axis.", "The remaining notes are on the crystal's structure and ground state.", "r²SCAN puts Cu's and Ag's filled d levels too high, so such a compound's gap is typically 0.8 to 1.5 eV too narrow, and can close."], "caution": "Some of these results are doubtful; see the notes after them.", "structure": {"cell": {"a": 5.116, "c": 8.756}, "sites": [["Ag", "2a", 0, 0, 0], ["Cd", "4d", 0, 0.5, 0.25], ["Al", "2b", 0, 0, 0.5], ["O", "8i", 0.2011, 0.2011, 0.3854]], "relaxed_in": "r²SCAN", "starting_structure": "a calculated one from the Alexandria database"}, "values": {"host_band_gap_eV": 1.36, "stable_charges": [0, -1], "further_charges_may_be_stable": true, "transition_levels": [{"charges": "0/-1", "above_valence_band_eV": null, "below_conduction_band_eV": null}]}, "ground_state": {"method": "r²SCAN", "program": "our DFT code", "energy_above_hull_meV_per_atom": 93, "magnetic_order": "none"}, "notes_on_the_results": {"notes": ["VASP then ran HSE06 on two of the defect's structures and on the perfect cell, with the atoms held. Those are the states that were stable in r²SCAN or might become so, and the hybrid hasn't tested any other charge. The valence-band top is the perfect cell's highest level, moved by r²SCAN's step from its k-point to the true top, and the gap of 1.4 eV is HSE06's by our DFT code.", "As the Fermi level rises through the gap, the defect's charge goes from 0 to −1. (0/−1) isn't settled: at a charge of 0, the study in r²SCAN, with self-interaction taken out, traps its hole, and the hybrid binds it less than that study does, and by under 0.6 eV if at all, on a structure from that study. It isn't known whether the defect can turn positive.", "Counting from the valence-band top, the study from r²SCAN's energies, in the same gap, has (0/−1) at 0.93 eV. That study's energy at a charge of 0 isn't plain r²SCAN's, whose self-interaction tends to spread a carrier. The trapped hole's energy is taken from its orbital, as calculated in the same structure without that carrier.", "At a charge of −1, its 4 nearest O (at first 2.38 Å away) move about 0.1 Å outwards.", "With self-interaction taken out, the study in r²SCAN traps a hole 0.93 eV from the valence-band top, at a charge of 0. Methods can differ by half an eV or more on such a carrier, even on one structure.", "These further numbers aren't settled. A state at a charge of 0 isn't counted, since a carrier is bound less than in r²SCAN with its self-interaction taken out. If it is counted, then by HSE06's own states, at 0 and −1, (0/−1) lies 0.59 eV above the valence-band top.", "No starting structure put a second hole into the first one's distortion, so a state with two may lie lower than any here, which would deepen its level or add one."]}, "run_times": {"this_property": ["Our DFT code, r²SCAN single point (8 atoms, 75 k-points): 6 s on 4 vCPUs (AMD EPYC).", "Our DFT code, HSE06 single point with band energies (8 atoms, 147 k-points, bands at 2 k-points): 8.9 min on 16 vCPUs (AMD EPYC).", "Our DFT code, r²SCAN single point with band energies (8 atoms, 6×6×6 k-mesh, bands at 4 k-points): 7 s on 4 vCPUs (AMD EPYC).", "Our DFT code, r²SCAN DFPT Γ-point phonons, permittivity and Born charges with their ground state (8 atoms, 300 k-points, 9×9×9 k-mesh for the density and further k-points of its own for the field's response): 67 s on 16 vCPUs (AMD EPYC).", "Our DFT code, r²SCAN DFPT Γ-point phonons with their ground state (8 atoms, 12×12×12 k-mesh): 79 s on 16 vCPUs (AMD EPYC).", "pydefect, finite-size charge corrections, 12 runs: 2 to 3 s each on 4 vCPUs (AMD EPYC), summing to 26 s.", "Its runs, timed or not, include those on the perfect crystal, and the semilocal search for the defect's structures."]}}